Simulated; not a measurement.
{"formula": "USn4Se7", "space_group": "Cm", "property": "orbital make-up of the electronic states", "method": {"name": "r²SCAN+rVV10, with Löwdin's projections of the states", "program": "our DFT code", "known_error": "In our tests on 61 crystals, our DFT code and VASP agreed within 0.05 eV on a centre and 1 point on a share nine times in ten, but another choice of orbitals often changes a share by 10 to 60% of itself, and typically moves a centre by 0.1 eV, or by 0.3 for an early metal's d and 0.7 for a metal's p."}, "notes": ["Our DFT code projects the states on free atoms' orbitals, made orthogonal by Löwdin's method, and our own script averages over energy, so counts and shares are approximate.", "A shell's centre is the mean energy of the middle 80% of its filled states, over all its element's atoms, and its marks are the means around their 10% and 90% points. Its count includes its share of the bonds, so a formally empty shell has one too.", "Energies are from the Fermi level, and states are counted down to −12 eV, or −17 for U 6d, Sn 5s, Sn 5p and Se 4p. A shell may have gaps between its marks, so its centre is a mean and needn't be a level. Weight in a distant band can pull a mark far out, and the centre too.", "In reality the 5f states of U are much changed by spin–orbit coupling and by correlation, which are left out, so their figures are only a rough guide.", "Densities of states are of both spins, and are converged to about 5%, except beside narrow peaks and in dips. Those at the Fermi level are averaged over about 0.1 eV, so beside a steep edge they take in its tail.", "The rest of the states lies in shells that aren't named, such as most elements' outer s, or in no orbital, as between the atoms. Most metals' empty p shells aren't projected on, so their neighbours' counts and shares take in part of that weight.", "The d shell of U is wide enough to take in part of the neighbours' states, so its weight in the filled states and at the Fermi level can be too high.", "These states are calculated without spin–orbit coupling, which would split Se 4p and Sn 5p.", "The remaining notes are on the crystal's structure and ground state.", "A partly filled 5f shell has several states in r²SCAN, and a calculation can end in one that is up to 0.1 eV per atom above the lowest, with another gap and another ranking of the magnetic orders.", "The ground state's moments on uranium are the spins alone, without the orbital moments that spin–orbit coupling brings. The real moments on uranium, and their order, may be quite different, or they may vanish.", "r²SCAN puts the filled 5f levels of uranium too high and the empty ones too low, which can close a gap, and then makes its magnetic order unreliable.", "r²SCAN+rVV10 can give a metal moments that are too large, or that the real one lacks, and can choose the wrong order."], "caution": "The crystal's structure or ground state is in some doubt; see the notes after the results.", "values": {"filled_shells": {"U 6d": {"electrons_per_atom": 2.5, "centre_eV": null, "lower_mark_eV": null, "upper_mark_eV": -1.6}, "U 5f": {"electrons_per_atom": 2.9, "centre_eV": -1.15, "lower_mark_eV": -2.6, "upper_mark_eV": -0.4}, "Sn 5s": {"electrons_per_atom": 1.7, "centre_eV": -6.28, "lower_mark_eV": -9.9, "upper_mark_eV": -1.2}, "Sn 5p": {"electrons_per_atom": 1.8, "centre_eV": null, "lower_mark_eV": null, "upper_mark_eV": -1.8}, "Se 4p": {"electrons_per_atom": 4.4, "centre_eV": -2.98, "lower_mark_eV": -5.8, "upper_mark_eV": -1.5}}, "states_at_the_fermi_level_per_eV_per_atom": 0.31, "mean_states_per_eV_per_atom_in_ranges_from_the_fermi_level": {"−1.5 to 0 eV": 0.36, "−0.3 to 0 eV": 0.15, "0 to 0.3 eV": 0.39, "0 to 1.5 eV": 0.53}, "shares_at_the_fermi_level_percent": {"Se 4p": 39, "U 5f": 25, "Sn 5s": 20, "Sn 5p": 7, "U 6d": 5, "the rest": 4}, "states_at_the_fermi_level_per_eV_per_atom_of_its_element": {"U 6d": 0.17, "U 5f": 0.93, "Sn 5s": 0.19, "Sn 5p": 0.069, "Se 4p": 0.21}}, "structure": {"cell": {"a": 13.47, "b": 4.075, "c": 12.867, "beta": 103.58}, "sites": [["U", "2a", 0, 0, 0], ["Sn", "2a", 0.0961, 0, 0.425], ["Sn", "2a", 0.2557, 0, 0.851], ["Sn", "2a", 0.4277, 0, 0.5847], ["Sn", "2a", 0.767, 0, 0.2462], ["Se", "2a", 0.0755, 0, 0.6244], ["Se", "2a", 0.1197, 0, 0.2161], ["Se", "2a", 0.3792, 0, 0.0573], ["Se", "2a", 0.4514, 0, 0.3731], ["Se", "2a", 0.6268, 0, 0.9638], ["Se", "2a", 0.7408, 0, 0.4567], ["Se", "2a", 0.8763, 0, 0.7937]], "relaxed_in": "r²SCAN+rVV10", "starting_structure": "a calculated one from the Alexandria database"}, "ground_state": {"method": "r²SCAN+rVV10", "program": "our DFT code", "energy_above_hull_meV_per_atom": 48, "magnetic_order": "ferromagnetic", "kind_of_order_is_decided_in_this_method": false}, "notes_on_the_results": {"notes": ["Part of U 6d lies far down, among the s bands, which pull its lower mark down to −13.1 eV, and can pull its centre too, which comes out at −4.59 eV, so neither is given as a value.", "Part of Sn 5p lies far down, among the s bands, which pull its lower mark down to −13.3 eV, and can pull its centre too, which comes out at −4.60 eV, so neither is given as a value.", "Within 1.5 eV of the Fermi level the density of states, per eV and atom and averaged over about 0.1 eV, is highest (1.30) at +1.40 eV. Within 1.5 eV of the Fermi level it is lowest (0.078) at −0.25 eV.", "The remaining notes are on the crystal's structure and ground state.", "The magnetic order is undecided, since the lowest states are too close to rank with confidence."]}, "run_times": {"this_property": ["Our DFT code, r²SCAN+rVV10 single point with density of states (12 atoms, 243 k-points, 1,734-point k-mesh for the density of states, spin-polarised): 15 min on 16 vCPUs (Intel Xeon)."]}}